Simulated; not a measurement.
{"formula": "Y2O3", "space_group": "Ia-3", "property": "the elastic constants, and the bulk, shear and Young's moduli", "method": {"name": "small strains, starting from the crystal as relaxed in rev-vdW-DF2", "program": "VASP 6.6.1", "run_in": "rev-vdW-DF2", "as_run": ["VASP strained the relaxed crystal, in rev-vdW-DF2."], "in_general": "The cell is strained slightly along each independent direction, its atoms are relaxed, and the elastic constants are read from the stresses, in the ground state's own method and magnetic order. The moduli are Hill's means for a dense polycrystal at 0 K. They say how a perfect crystal gives at first, and nothing of when it yields or breaks. Our DFT code, VASP or ABINIT gives the forces and stresses, and our own scripts fit the constants to them. Outside our DFT code they also relax the atoms, and they correct VASP's stress for its cutoff."}, "notes": ["VASP strained the relaxed crystal, in rev-vdW-DF2."], "values": {"bulk_modulus_in_GPa": 144, "shear_modulus_in_GPa": 65, "Young's_modulus_in_GPa": 169}, "structure": {"cell": {"a": 10.61}, "sites": [["Y", "8a", 0, 0, 0], ["Y", "24d", 0.2829, 0, 0.25], ["O", "48e", 0.0981, 0.1409, 0.6299]], "relaxed_in": "rev-vdW-DF2", "starting_structure": "a measured one from the Crystallography Open Database"}, "notes_on_the_results": {"notes": ["Elastic constants in GPa (atoms relaxed under strains of about 1%): C₁₁ = 214, C₁₂ = 109, C₄₄ = 75.0.", "A polycrystal, by Hill's mean: bulk modulus 144 GPa, shear modulus 64.9 GPa, Young's modulus 169 GPa, Poisson's ratio 0.30."]}, "run_times": {"this_calculation": ["The learned potential PET-OMat, finite-difference Hessian to precondition DFT's relaxation, 3 runs (40 atoms): 8 to 14 s each on 4 vCPUs (Intel Xeon), summing to 36 s.", "VASP, rev-vdW-DF2 relaxation in a fixed cell for the elastic constants, 3 runs (40 atoms, 32 k-points): from 3.8 min (1 step) to 95 min (10 steps) on 32 vCPUs, summing to 3.2 h.", "Together these used 103 vCPU-hours."]}}